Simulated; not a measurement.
{"formula": "FeCoP4", "space_group": "P2/m", "property": "relaxed structure and formation energy", "method": {"name": "r²SCAN", "program": "dft", "known_error": "On magnetic metals in our tests, it missed measured formation enthalpies by 0.08 eV per atom and volumes by 2% on average. Its competing phases and elements may have used one too. Put on one zero, their energies agreed within 0.13 meV per atom in nine of ten, but about one magnetic run in fifty ended in another state."}, "notes": ["A learned potential took the relaxation's first steps, and DFT finished it. No distortion of lower symmetry was looked for, except any that an order of spins or orbitals brings, so the crystal may be unstable against one.", "The hull is built from a list of measured and predicted phases of these elements, in the same method. Most of those were relaxed by a learned potential and then loosely by DFT, which in a few left the potential's cell as it was.", "In our tests the cohesive energies of 22 transition metals missed by 0.4 eV per atom on average, and a compound carries its elements' errors in proportion.", "The states at the Fermi level are averaged over about 0.1 eV.", "A label such as P1 counts that element's sites, in the structure's order.", "Our list of phases has no other structure of this formula, so none was compared.", "r²SCAN puts the magnetic metals Cr, Fe and Co too low in energy beside many of their compounds, so one that has been made can seem unstable, most of all where that element is among its competing phases. In our tests, the formation energies of CoSb, Co₂P, Zr₂Co, HfCo₂, FeGe, FeSi and Cr₃Si lay about 0.1 to 0.2 eV per atom above measured ones, but those of Pt's alloys with Cr or Fe (CrPt₃, FePt, FePt₃ and Fe₃Pt) lay about as far below.", "r²SCAN can give a metal moments that are too large, or that the real one lacks, and can choose the wrong order."], "caution": "Some of these results are doubtful; see the notes after them.", "structure": {"cell": {"a": 4.882, "b": 2.81, "c": 5.605, "beta": 89.94}, "sites": [["Fe", "1a", 0, 0, 0], ["Co", "1h", 0.5, 0.5, 0.5], ["P", "2m", 0.1711, 0, 0.6324], ["P", "2n", 0.3248, 0.5, 0.1267]], "relaxed_in": "r²SCAN", "before_relaxation": {"source": "a guess, made by putting other elements into another crystal's structure, and relaxing or resizing it with learned potentials", "space_group": "P2/m", "cell": {"a": 4.929, "b": 2.76, "c": 5.613, "beta": 90.09}, "sites": [["Fe", "1a", 0, 0, 0], ["Co", "1h", 0.5, 0.5, 0.5], ["P", "2m", 0.1706, 0, 0.6313], ["P", "2n", 0.3261, 0.5, 0.1275]]}}, "values": {"formation_energy_eV_per_atom": -0.457, "energy_above_hull_meV_per_atom": 33, "cohesive_energy_eV_per_atom": 4.28, "band_gap_eV": 0.0, "states_at_fermi_level_per_eV_per_atom": 0.13, "unenhanced_sommerfeld_coefficient_mJ_per_K2_per_mol_of_atoms": 0.3, "density_g_per_cm3": 5.15, "volume_Å3_per_atom": 12.82, "magnetic_order": "antiferromagnetic", "kind_of_order_is_decided_in_this_method": false, "net_moment_μB_per_formula_unit": 0.0, "dimensions_of_bonding": 3, "is_polar": false, "nearest_neighbours_Å": {"Fe–P": 2.22, "P–P": 2.22, "Co–P": 2.26}, "neighbours": {"Fe": "6 P (2 at 2.22 and 4 at 2.24 Å) and 2 Fe at 2.81 Å [FeP₆ octahedron, angles 78 to 102°]", "Co": "6 P at 2.26 Å and 2 Co at 2.81 Å [CoP₆ octahedron, angles 77 to 103°]", "P1": "1 Fe at 2.22 Å, 1 P at 2.24 Å and 2 Co at 2.26 Å", "P2": "1 P at 2.22 Å, 2 Fe at 2.24 Å and 1 Co at 2.26 Å"}, "shortest_distances_of_other_pairs_Å": {"Fe–Co": 3.97}, "lowest_mixture_of_other_formulas": [{"formula": "CoP3", "space_group": "Im-3", "share_of_atoms": 0.667, "formation_energy_eV_per_atom": -0.511, "structure_is_from": "the Materials Project"}, {"formula": "FeP", "space_group": "Pnma", "share_of_atoms": 0.333, "formation_energy_eV_per_atom": -0.45, "structure_is_from": "the Materials Project"}], "energy_above_that_mixture_meV_per_atom": 33}, "notes_on_the_results": {"notes": ["Through its 6 P, Fe shares edges with 2 Fe, and corners with 8 Co. Through its 6 P, Co shares edges with 2 Co, and corners with 8 Fe.", "The formation energy is relative to ferromagnetic bcc Fe, ferromagnetic fcc Co (lower in r²SCAN than its usual form) and black P (measured enthalpies usually start from red P or else from white P, which lies higher).", "The relaxed crystal is itself among the listed phases, one built by analogy with a form of FeCoAs₄.", "The magnetic order is undecided, since the lowest states are too close to rank with confidence."]}, "run_times": {"relaxation_and_ground_state": ["The learned potential PET-OMat, first guess at the structure, which DFT may not use (6 atoms): 11 s on 4 vCPUs (AMD EPYC).", "r²SCAN single point, 15 runs (6 atoms): from 7 s (400 k-points, light settings) to 14 s (360 k-points, spin-polarised, light settings) on 4 vCPUs (AMD EPYC), summing to 2.7 min.", "r²SCAN single point, 22 runs: from 6 s (12 atoms, 210 k-points, spin-polarised, light settings) to 64 s (24 atoms, 384 k-points, spin-polarised) on 16 vCPUs (AMD EPYC), summing to 5.7 min.", "r²SCAN relaxation, 4 runs (7 steps): from 8 s (6 atoms, 480 k-points) to 60 s (24 atoms, 144 k-points, spin-polarised) on 16 vCPUs (AMD EPYC), summing to 1.8 min.", "r²SCAN single point with band energies (12 atoms, 768 k-points, bands at 388 k-points, spin-polarised): 50 s on 16 vCPUs (AMD EPYC).", "Together these used 2.4 vCPU-hours."]}}